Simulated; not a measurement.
{"formula": "RbSrSbS4", "space_group": "P2_1/m", "property": "Bader charges", "method": {"name": "r²SCAN+rVV10, with Bader's analysis of the density", "program": "our DFT code", "known_error": "In our tests on over 100 crystals, our DFT code's and VASP's mean charges of an element differed by 0.01 e in the median, and by about 0.3 e at most, in perchlorates, where our DFT code's match a calculation with all the electrons."}, "notes": ["A Bader charge is not an oxidation state: in a salt it's usually smaller, and in an alloy it also counts how the atoms share the space.", "Our own script averages the atoms' charges, and gives any maximum of the density on a bond between two like atoms of a non-metal or metalloid to those atoms.", "The values leave out spin–orbit coupling.", "The remaining notes are on the crystal's structure and ground state.", "The gap in r²SCAN+rVV10 is typically 20 to 30% too narrow, by our tests."], "values": {"mean_charges_e": {"Rb": 0.85, "Sr": 1.57, "Sb": 1.63, "S": -1.01}, "mean_basin_volumes_Å3": {"Rb": 28.5, "Sr": 19.4, "Sb": 18.1, "S": 35.3}}, "structure": {"cell": {"a": 7.032, "b": 6.941, "c": 8.934, "beta": 107.42}, "sites": [["Rb", "2e", 0.2338, 0.25, 0.4369], ["Sr", "2e", 0.266, 0.25, 0.9433], ["Sb", "2e", 0.7171, 0.25, 0.8154], ["S", "2e", 0.9155, 0.25, 0.0769], ["S", "2e", 0.9131, 0.25, 0.6474], ["S", "4f", 0.5021, 0.0111, 0.2263]], "relaxed_in": "r²SCAN+rVV10", "starting_structure": "a calculated one from the Alexandria database"}, "ground_state": {"method": "r²SCAN+rVV10", "program": "our DFT code", "energy_above_hull_meV_per_atom": 14, "magnetic_order": "none"}, "run_times": {"this_property": ["Our DFT code, r²SCAN+rVV10 single point with Bader charges (14 atoms, 96 k-points): 16 s on 16 vCPUs (Intel Xeon)."]}}